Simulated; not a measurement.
{"formula": "CaMg2Zn10", "space_group": "Fmmm", "property": "relaxed structure and formation energy", "method": {"name": "r²SCAN", "program": "dft", "known_error": "On alloys and other crystals with few anions or none in our tests, it missed measured formation enthalpies by 0.05 eV per atom and volumes by 1.5% on average. Its competing phases and elements may have used any of our builds. Put on one zero, their energies agreed within 0.13 meV per atom in nine of ten, but about one magnetic run in fifty ended in another state."}, "notes": ["A learned potential took the relaxation's first steps, and DFT finished it. No distortion of lower symmetry was looked for, except any that an order of spins or orbitals brings, so the crystal may be unstable against one.", "The hull is built from a list of measured and predicted phases of these elements, in the same method. Most of those were relaxed by a learned potential and then loosely by DFT, which in a few left the potential's cell as it was.", "The states at the Fermi level are averaged over about 0.1 eV.", "A label such as Zn1 counts that element's sites, in the structure's order.", "The formation energy is relative to fcc Ca, hcp Mg and hcp Zn.", "Our list of phases has no other structure of this formula, so none was compared."], "structure": {"cell": {"a": 5.462, "b": 12.302, "c": 12.887}, "sites": [["Ca", "4a", 0, 0, 0], ["Mg", "8d", 0.25, 0, 0.25], ["Zn", "8e", 0.25, 0.25, 0], ["Zn", "16m", 0, 0.1101, 0.396], ["Zn", "16m", 0, 0.1845, 0.1719]], "relaxed_in": "r²SCAN", "before_relaxation": {"source": "a calculated one from the Alexandria database", "space_group": "Fmmm", "cell": {"a": 5.538, "b": 12.527, "c": 13.039}, "sites": [["Ca", "4a", 0, 0, 0], ["Mg", "8d", 0.25, 0, 0.25], ["Zn", "8e", 0.25, 0.25, 0], ["Zn", "16m", 0, 0.1092, 0.3966], ["Zn", "16m", 0, 0.1834, 0.172]]}}, "values": {"formation_energy_eV_per_atom": -0.097, "energy_above_hull_meV_per_atom": 117, "cohesive_energy_eV_per_atom": 1.65, "band_gap_eV": 0.0, "states_at_fermi_level_per_eV_per_atom": 0.29, "unenhanced_sommerfeld_coefficient_mJ_per_K2_per_mol_of_atoms": 0.69, "density_g_per_cm3": 5.7, "volume_Å3_per_atom": 16.65, "magnetic_order": "none", "dimensions_of_bonding": 3, "is_polar": false, "nearest_neighbours_Å": {"Zn–Zn": 2.57, "Mg–Zn": 2.69, "Ca–Zn": 3.17}, "neighbours": {"Ca": "16 Zn (4 at 3.17, 8 at 3.33 and 4 at 3.37 Å) and 4 Mg at 3.50 Å", "Mg": "8 Zn (4 at 2.69 and 4 at 2.83 Å), 2 Mg at 2.73 Å and 2 Ca at 3.50 Å [icosahedron]", "Zn1": "10 Zn (4 at 2.57, 4 at 2.72 and 2 at 2.73 Å) and 2 Ca at 3.37 Å [icosahedron]", "Zn2": "8 Zn at 2.57 to 3.03 Å, 2 Mg at 2.69 Å and 2 Ca at 3.33 Å", "Zn3": "9 Zn at 2.58 to 3.17 Å, 2 Mg at 2.83 Å and 1 Ca at 3.17 Å"}, "lowest_mixture_of_other_formulas": [{"formula": "CaMg2Zn9", "space_group": "R-3m", "share_of_atoms": 0.804, "formation_energy_eV_per_atom": -0.221, "structure_is_from": "Alexandria"}, {"formula": "Ca4Zn51", "space_group": "R-3", "share_of_atoms": 0.137, "formation_energy_eV_per_atom": -0.196, "structure_is_from": "the Materials Project"}, {"formula": "MgZn2", "space_group": "P6_3/mmc", "share_of_atoms": 0.06, "formation_energy_eV_per_atom": -0.165, "structure_is_from": "the Materials Project"}], "energy_above_that_mixture_meV_per_atom": 117}, "notes_on_the_results": {"notes": ["No lower state came from starting with parallel spins."]}, "run_times": {"relaxation_and_ground_state": ["The learned potential PET-MAD, first guess at the structure, which DFT may not use (13 atoms): 11 s on 4 vCPUs (Intel Xeon).", "r²SCAN single point, 4 runs (13 atoms): from 14 s (45 k-points, spin-polarised) to 31 s (160 k-points, spin-polarised, light settings) on 4 vCPUs (Intel Xeon), summing to 87 s.", "r²SCAN single point (13 atoms, 384 k-points): 7 s on 16 vCPUs (Intel Xeon).", "r²SCAN relaxation, 2 runs (13 atoms): 7 s (180 k-points, 6 steps) and 26 s (384 k-points, 5 steps) on 16 vCPUs.", "r²SCAN single point with band energies (13 atoms, 256 k-points, bands at 223 k-points): 27 s on 16 vCPUs (Intel Xeon).", "Together these used 24 vCPU-minutes."]}}